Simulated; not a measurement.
{"formula": "Ba8SrIn4N", "space_group": "I4/m", "property": "magnetic moments under pressure", "method": {"name": "r²SCAN, from cells of slightly less and more volume with the shape and atoms relaxed, at 0 K", "program": "dft", "known_error": "In our tests of r²SCAN on three strongly magnetic metals, the net moment's fall with pressure was within 12% of the measured one in two of them, but three times too small in YFe₂, and in 29 crystals whose d ln m/d ln V was 1 or more, another meta-GGA found no magnetic order in half, and typically differed by a factor of two in the rest."}, "caution": "The crystal's structure or ground state is in some doubt; see the notes after the results.", "values": {"log_moment_slope_with_log_volume": 0.85, "hydrostatic_bulk_modulus_GPa": 18.7}, "structure": {"cell": {"a": 14.073, "c": 5.848}, "sites": [["Ba", "8h", 0.1132, 0.3592, 0], ["Ba", "8h", 0.3323, 0.5868, 0], ["Sr", "2a", 0, 0, 0], ["In", "8h", 0.1098, 0.7634, 0], ["N", "2b", 0, 0, 0.5]], "relaxed_in": "r²SCAN", "starting_structure": "a calculated one, made by putting other elements into a structure from the Materials Project or the Crystallography Open Database and relaxing it with the learned potential PET-OMat"}, "ground_state": {"method": "r²SCAN", "program": "dft", "energy_above_hull_meV_per_atom": 24, "magnetic_order": "antiferromagnetic"}, "notes_on_the_results": {"notes": ["With 2% less and more volume (steps of 0.02 in ln V), and the shape and atoms relaxed, in the same magnetic order, the pressure changes by +0.39 and −0.36 GPa, which is a bulk modulus of 18.7 GPa. Each 1% of volume changes a by 0.37% and c by 0.26%.", "The integral of the spin density's size, which is 0.27 μB per atom, changes by −1.80% when squeezed and by +1.61% when stretched, so d ln m/d ln V is 0.85.", "The remaining notes are on the crystal's structure and ground state.", "Only some starts reach its moments, and DFT often gives such a metal moments that the real one lacks, so this one's may not be real."]}, "run_times": {"this_property": ["r²SCAN relaxation in a fixed cell, 7 runs (14 atoms, 160 k-points, spin-polarised): from 35 s (1 step) to 2.2 min (4 steps) on 16 vCPUs (AMD EPYC), summing to 10 min."]}}